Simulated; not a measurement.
{"formula": "PaNbO5", "space_group": "P222_1", "property": "relaxed structure and formation energy", "method": {"name": "r²SCAN", "program": "dft", "known_error": "On compounds of Pa to Cm in our tests, with or without rVV10, it missed over 50 measured formation enthalpies by 0.07 to 0.08 eV per atom and 147 volumes by 2.2% on average. Its competing phases and elements may have used any of our builds. Put on one zero, their energies agreed within 0.13 meV per atom in nine of ten, but about one magnetic run in fifty ended in another state."}, "notes": ["A learned potential took the relaxation's first steps, and DFT finished it. No distortion of lower symmetry was looked for, except any that an order of spins or orbitals brings, so the crystal may be unstable against one.", "The values with spin–orbit coupling rest on a further run, with no atom moved. All the others leave it out. With Pa to Cm we haven't tested the coupling's effect on the formation energy against measurement, and it can differ much between functionals and between programs.", "The hull is built from a list of measured and predicted phases of these elements, in the same method. Most of those were relaxed by a learned potential and then loosely by DFT, which in a few left the potential's cell as it was.", "In our tests the cohesive energies of 22 transition metals missed by 0.4 eV per atom on average, and a compound carries its elements' errors in proportion.", "In our tests the cohesive energies of Th to Cm missed by up to 1 eV per atom.", "A label such as O1 counts that element's sites, in the structure's order.", "The formation energy is relative to tetragonal Pa, bcc Nb and O₂ molecules.", "Few compounds of Pa have been made, so a missing competing phase is likelier than usual.", "Protactinium has no stable isotope, so this crystal is radioactive.", "Where empty 5f levels set the gap, that in r²SCAN can be far narrower than a hybrid functional's, and we haven't tested it against measurement."], "values": {"formation_energy_eV_per_atom": -3.384, "energy_above_hull_meV_per_atom": 0, "cohesive_energy_eV_per_atom": 7.24, "band_gap_eV": 2.84, "gap_is_direct": true, "least_direct_gap_eV": 2.84, "density_g_per_cm3": 6.65, "volume_Å3_per_atom": 14.4, "magnetic_order": "none", "formation_energy_with_spin_orbit_eV_per_atom": -3.398, "band_gap_with_spin_orbit_eV": 2.79, "least_direct_gap_with_spin_orbit_eV": 2.79, "dimensions_of_bonding": 3, "is_polar": false, "nearest_neighbours_Å": {"Nb–O": 1.76, "Pa–O": 2.07}, "neighbours": {"Pa": "7 O at 2.07 to 2.40 Å [PaO₇ pentagonal bipyramid]", "Nb": "6 O (1 at 1.76, 4 at 1.99 to 2.01 and 1 at 2.38 Å) [NbO₆ octahedron, uneven bonds, angles 80 to 100°]", "O1": "2 Nb at 1.76 and 2.38 Å (180° apart)", "O2": "2 Nb at 1.99 Å (148° apart) and 1 Pa at 2.37 Å", "O3": "2 Pa at 2.07 Å (179° apart)", "O4": "1 Nb at 2.01 Å and 2 Pa at 2.23 and 2.40 Å"}, "shortest_distances_of_other_pairs_Å": {"Pa–Nb": 3.49, "Pa–Pa": 3.81, "Nb–Nb": 3.82}, "lowest_mixture_of_other_formulas": [{"formula": "Nb2O5", "space_group": "C2/c", "share_of_atoms": 0.5, "formation_energy_eV_per_atom": -2.889, "structure_is_from": "the Materials Project"}, {"formula": "Pa2O5", "space_group": "R-3m", "share_of_atoms": 0.5, "formation_energy_eV_per_atom": -3.848, "structure_is_from": "our own calculations"}], "energy_above_that_mixture_meV_per_atom": -16}, "structure": {"cell": {"a": 4.145, "b": 6.474, "c": 7.512}, "sites": [["Pa", "2c", 0, 0.4509, 0.25], ["Nb", "2a", 0.9155, 0, 0], ["O", "2a", 0.4907, 0, 0], ["O", "2c", 0, 0.0848, 0.25], ["O", "2d", 0.5, 0.4471, 0.25], ["O", "4e", 0.0106, 0.3025, 0.542]], "relaxed_in": "r²SCAN", "before_relaxation": {"source": "a guess, made by putting other elements into another crystal's structure, and relaxing or resizing it with learned potentials", "space_group": "P222_1", "cell": {"a": 4.149, "b": 6.504, "c": 7.542}, "sites": [["Pa", "2c", 0, 0.4515, 0.25], ["Nb", "2a", 0.9173, 0, 0], ["O", "2a", 0.4864, 0, 0], ["O", "2c", 0, 0.0884, 0.25], ["O", "2d", 0.5, 0.449, 0.25], ["O", "4e", 0.01, 0.304, 0.543]]}}, "notes_on_the_results": {"notes": ["Through its 7 O, Pa shares edges with 2 Pa and 2 Nb, and corners with 2 Pa and 2 Nb. Through its 6 O, Nb shares edges with 2 Pa, and corners with 2 Pa and 4 Nb (Nb–O–Nb 148 to 180°).", "Another structure of this formula, one built by analogy with a form of UNbO₅, in space group Pcca, is level with the crystal, and has nearly the same volume.", "The relaxed crystal is itself among the listed phases, one built by analogy with a form of UNbO₅.", "No moments survive from a start with parallel spins.", "The band gap is direct, at the zone-boundary point k = (0.5, 0, 0). The conduction bands are as low at Γ, to within 0.01 eV. Here k is in the reciprocal axes of the conventional cell."]}, "run_times": {"relaxation_and_ground_state": ["The learned potential PET-MAD, first guess at the structure, which DFT may not use (14 atoms): 8 s on 4 vCPUs (AMD EPYC).", "r²SCAN single point, 3 runs (14 atoms): from 15 s (45 k-points) to 26 s (54 k-points, spin-polarised) on 4 vCPUs (Intel Xeon), summing to 64 s.", "r²SCAN relaxation (14 atoms, 54 k-points, 7 steps): 27 s on 4 vCPUs (Intel Xeon).", "r²SCAN single point with band energies (14 atoms, 54 k-points, bands at 79 k-points): 14 s on 16 vCPUs (AMD EPYC).", "r²SCAN single point with band energies (14 atoms, 54 k-points, bands at 31 k-points): 31 s on 4 vCPUs (Intel Xeon).", "r²SCAN+SOC single point with band energies (14 atoms, 45 k-points, bands at 13 k-points): 11 s on 16 vCPUs (Intel Xeon).", "Together these used 15 vCPU-minutes."]}}